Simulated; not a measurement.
{"step": "Hf(N(CH3)2)(Cp)* → Hf(N(CH3)2)* + (Cp)*", "abbreviations": {"Cp": "cyclopentadienyl, C5H5"}, "face": "HfSi(210)", "about": "Part of a network of reactions for the thermal atomic layer deposition of HfSi on itself. The slab was cut from the crystal at rev-vdW-DF2's lattice (a = 6.878, b = 3.778, c = 5.234 Å), and is 6.0 Å thick, with its lowest 42% of atoms held and Si outermost. In rev-vdW-DF2 it had the lowest surface energy of 39 endings of 9 low-index faces that aren't polar, each in its smallest cell, at chemical potentials midway between those of the film's equilibria with its two neighbouring solids. In rev-vdW-DF2's tests of this slab with Cl, CO and an adatom, a finer k-mesh than the energies' moved an energy of adsorption by up to 0.004 eV (0.2%), a wider cell (where the site was the same) by 0.009 eV (0.5%), and more held layers by 0.07 eV (4.1%), where the percentages are of those energies' mean size.", "method": "Plane-wave PAW DFT in our DFT code. rev-vdW-DF2 made the structures and vibrations, from starts that learned potentials proposed, and r²SCAN+rVV10, optB88-vdW and RPBE are single points on those structures. optB88-vdW is close kin to rev-vdW-DF2, so their agreement shows little, and RPBE has no dispersion, so it binds large fragments too weakly. A star marks what is adsorbed. Each fragment is alone in its cell on a clean face, where a film that grows is crowded and rough. Energies are electronic, with no zero-point energy unless they say so. The slab is Hf24Si24, with its lowest 20 atoms held, in a cell of 1.07 nm² by 25 Å, with a dipole correction. Its k-mesh is 2×2 shifted for structures and 3×3 for energies, which are extrapolated from a Gaussian smearing of 0.2 eV. Each energy had a search for lower electronic states. rev-vdW-DF2's also tested for a magnet, and the other methods have spin only where it found one. Wavenumbers are with the slab held still, so by the reduced mass the stretch of a bond to one of its atoms is too low, by up to about half where that atom is much the lighter. Reactants and products are each at their lowest found, and apart, from runs that aren't among those timed here. Atoms count as bonded within 1.22 times the sum of their covalent radii plus 0.1 Å, and hollows of different stacking aren't told apart.", "search": "The learned potential PET-MAD began 32 scans, and refined the lowest, which it also tried at 24 other places. Another learned potential climbed from 32 copies of the lowest tops. DFT tried 3 of the lowest paths, and a lower one may exist. Moves between sites and conformers are taken to be faster than the step. One calculator jumped between all these structures, which is the likely cause of any warning on its trajectory's energy.", "known_errors": ["Against 15 barriers of small molecules on Ru, Rh, Ir and NiAl, derived from measurements (three are those of functionals that match molecular beams, one of them RPBE), the mean absolute error was 0.41 eV (46% of the mean size) in rev-vdW-DF2, 0.50 (55%) in r²SCAN+rVV10, 0.35 (39%) in optB88-vdW and 0.16 (18%) in RPBE. On average rev-vdW-DF2 put the 7 from the gas 0.56 eV (77%) too low, the 5 splittings on the surface 0.29 eV (31%) too low and the 3 recombinations 0.28 eV (22%) too high. In rev-vdW-DF2, 29 differences between them of over 0.2 eV (0.87 on average) were 58% off, and 86% had the right sign. So rev-vdW-DF2 missed our pass mark (0.2 eV and 25%, with differences under 50% off and 85% right in sign). RPBE met it. Trends between faces are barely tested. No measured case had a halogen, a precursor or a large ligand, or was on Mo or a silicide.", "In all 26 whole reactions that were checked against tabulated enthalpies (of metal halides, carbonyls and RuO₄), all four methods put the way from the gaseous precursor to the film too far uphill, by a mean 1.6 to 1.9 eV a molecule (47% to 57% of the mean size). Their spread doesn't show this error, and how it's shared among the steps is unknown.", "A random 162 steps were searched again on PET-MAD alone, about three times as hard and from another seed. In rev-vdW-DF2 its top was over 0.1 eV lower (about 14% of a typical barrier) in 24, and that much higher in 11. Only 10 of the lower ones were converged saddles that lead to the products, and those were at most 0.5 eV lower.", "As a test of the program alone, VASP made r²SCAN+rVV10 single points on the same structures for 1099 steps of smaller fragments without spin. Its barriers differed from our DFT code's by a mean 0.004 eV (0.6% of their mean size), and by at most 0.03."], "outcome": "The top is a saddle that was converged on DFT's forces, with a negative curvature along its mode. DFT relaxations from its two sides gave the structures before and after it. Those could stop at 0.05 eV/Å, so either may be a shelf and no true minimum.", "top_above_the_reactants_eV": {"rev-vdW-DF2": 2.1, "r²SCAN+rVV10": 2.43, "optB88-vdW": 2.03, "RPBE": 2.28, "range": "0.40 eV, 18% of their mean size (0.40 eV without RPBE)"}, "reaction_energy_eV": {"rev-vdW-DF2": 1.44, "r²SCAN+rVV10": 1.69, "optB88-vdW": 1.46, "RPBE": 1.54, "range": "0.25 eV, 16% of their mean size (0.25 eV without RPBE)", "signs": "agree"}, "rates": {"about": "By transition-state theory, at kT/h over the highest in free energy of the top and the two sides, with no tunnelling, diffusion or count of equivalent paths. Where two fragments meet, a constant is per site, and is to be multiplied by both coverages. The adsorbate's atoms vibrate harmonically on a rigid slab, with imaginary modes and those under 50 cm⁻¹ raised to that, which understates the entropy of what is loosely bound.", "°C": [200, 300, 400], "forward": {"rev-vdW-DF2_zero_point_change_to_the_top_eV": -0.02, "rev-vdW-DF2_prefactor_over_the_top_at_300_°C_per_s": "3.7e+12", "log10_rate_constant_per_s": {"rev-vdW-DF2": [-9.6, -5.7, -3.0], "r²SCAN+rVV10": [-13.1, -8.6, -5.4], "optB88-vdW": [-8.9, -5.1, -2.5], "RPBE": [-11.6, -7.3, -4.3], "range": [4.2, 3.5, 2.9], "range_without_RPBE": [4.2, 3.5, 2.9]}}, "backward": {"rev-vdW-DF2_zero_point_change_to_the_top_eV": 0.0, "rev-vdW-DF2_prefactor_over_the_top_at_300_°C_per_s": "4.1e+12", "log10_rate_constant_per_s": {"rev-vdW-DF2": [5.6, 6.8, 7.7], "r²SCAN+rVV10": [4.7, 6.1, 7.1], "optB88-vdW": [6.5, 7.6, 8.4], "RPBE": [4.7, 6.1, 7.1], "range": [1.8, 1.5, 1.3], "range_without_RPBE": [1.8, 1.5, 1.3]}}}, "in_rev-vdW-DF2": {"apart": {"Hf(N(CH3)2)(Cp)*": "Hf to 4 Hf and 2 Si; N to 1 Hf", "Hf(N(CH3)2)*": "Hf to 3 Hf and 2 Si; N to 1 Hf", "(Cp)*": "C to 1 Hf (×5)"}, "along_the_path": {"before": {"eV_against_the_top_on_the_structures_mesh": -0.34, "parting_Hf1–C13_Å": 2.5, "bonded": "Hf to 3 Hf and 1 Si; N to 1 Hf; C to 1 Hf (×5)"}, "top": {"eV_against_the_top_on_the_structures_mesh": 0.0, "parting_Hf1–C13_Å": 3.52, "bonded": "Hf to 2 Hf and 3 Si; N to 1 Hf; C to 1 Hf (×5)"}, "after": {"eV_against_the_top_on_the_structures_mesh": -0.5, "parting_Hf1–C13_Å": 5.15, "bonded": "Hf to 4 Hf and 2 Si; N to 1 Hf; C to 1 Hf (×5)"}}, "at_the_top": {"bonds_to_the_slab_Å": {"Hf1–Hf(s)": [2.7, 3.13], "Hf1–Si(s)": [2.82, 2.85, 3.19], "N6–Hf(s)": [2.32], "C11–Hf(s)": [2.52], "C13–Hf(s)": [2.55], "C15–Hf(s)": [2.56], "C17–Hf(s)": [2.55], "C19–Hf(s)": [2.53]}, "own_bonds_Å": {"Hf1–N6": 2.17, "C2–N6": 1.48, "N6–C7": 1.48, "C11–C13": 1.42, "C13–C15": 1.42, "C15–C17": 1.42, "C11–C19": 1.42, "C17–C19": 1.42}, "bader_charge_e": -0.21, "bader_charges_e": {"Hf1": 1.07, "C2": 0.29, "N6": -1.22, "C7": 0.27, "C11": -0.15, "C13": -0.15, "C15": -0.15, "C17": -0.14, "C19": -0.15}, "work_function_eV": {"clean": 4.4, "with_it": 3.51}, "d_band_centre_of_the_bonded_atoms_when_clean_eV": 1.4, "largest_move_of_a_slab_atom_Å": 0.68, "wavenumbers_cm-1": "25 56 64 84 91 106 108 129 149 206 215 226 247 253 260 267 367 477 581 592 727 772 785 820 822 849 876 883 975 997 1017 1033 1051 1058 1092 1108 1116 1196 1231 1348 1359 1375 1400 1402 1409 1417 1428 1437 1448 2849 2863 2908 2918 2922 2998 3044 3126 3139 3141 3159", "structure_Å": "Hf1 0.00 0.00 1.49; C2 0.48 2.91 2.79; H3 1.18 3.75 2.88; H4 0.23 2.56 3.81; H5 -0.44 3.28 2.31; N6 1.07 1.82 1.98; C7 2.30 1.36 2.66; H8 2.68 0.44 2.19; H9 3.11 2.11 2.58; H10 2.12 1.16 3.73; C11 -4.19 0.19 2.55; H12 -4.08 -0.89 2.65; C13 -3.13 1.14 2.60; H14 -2.09 0.92 2.84; C15 -3.69 2.44 2.44; H16 -3.15 3.38 2.46; C17 -5.10 2.29 2.32; H18 -5.81 3.10 2.20; C19 -5.40 0.91 2.40; H20 -6.39 0.47 2.36; Si(s) 1.68 -0.25 -0.80; Hf(s) -1.05 -0.26 -0.99; Hf(s) 1.15 2.31 -0.29; Si(s) -1.62 2.24 -0.11; Si(s) 0.74 -2.38 0.17; Hf(s) -4.11 1.20 0.24"}}, "doubts": ["Some of these results are doubtful; see the notes after them."], "notes_on_the_results": {"doubts": ["On a rigid slab the saddle has no imaginary mode, so its lowest one is left out of the rates."]}, "run_times": ["a search for a fragment's poses with the learned potential PET-MAD (68 atoms): 562 s on 16 vCPUs (AMD EPYC).", "a search for a step's saddles with the learned potential PET-MAD (68 atoms): 918 s on 16 vCPUs (AMD EPYC).", "rev-vdW-DF2 search for a saddle and its ends in our DFT code, with the learned potential PET-MAD choosing the steps, 2 runs (68 atoms): 541 to 1,725 s each on 16 vCPUs (AMD EPYC, Intel Xeon).", "rev-vdW-DF2 relaxation of a slab in our DFT code (48 atoms): 69 s on 16 vCPUs (Intel Xeon).", "rev-vdW-DF2 single point on a slab in our DFT code, with a search for lower electronic states, 3 runs (48 to 68 atoms): 46 to 802 s each on 16 vCPUs (AMD EPYC, Intel Xeon).", "r²SCAN+rVV10 single point on a slab in our DFT code, with a search for lower electronic states, 2 runs (48 to 68 atoms): 94 to 147 s each on 16 vCPUs (AMD EPYC).", "optB88-vdW single point on a slab in our DFT code, with a search for lower electronic states, 2 runs (48 to 68 atoms): 55 to 92 s each on 16 vCPUs (Intel Xeon).", "RPBE single point on a slab in our DFT code, with a search for lower electronic states, 2 runs (48 to 68 atoms): 33 to 48 s each on 16 vCPUs (AMD EPYC).", "searches for saddles and their ends with a learned potential, and not DFT (68 atoms): 33 s on one shared H100.", "rev-vdW-DF2 force constants of an adsorbate by finite differences in our DFT code, 4 runs (68 atoms): 427 to 841 s each on 16 vCPUs (AMD EPYC, Intel Xeon)."]}